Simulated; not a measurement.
{"formula": "Ba2MgIn7", "space_group": "P-4m2", "property": "surface energy and work function", "of": {"face": "(0 0 1)", "terminations": ["In, with MgIn at 1.65 Å beneath it as cut", "Ba, with In at 1.37 Å beneath it as cut"]}, "method": {"name": "r²SCAN on a slab", "program": "dft", "known_error": "In our r²SCAN tests, work functions were 0.2 eV too low on average and up to 0.7 (37 faces of 16 crystals), and five elements' mean surface energies within 21% of measurement; compounds' are untested."}, "notes": ["The surface stress is rough: in our test on one face of a metal, it went from 0.8 to 1.9 N/m with the mesh and the thickness.", "The cut breaks 24.9 Ba–In (3.77 to 3.98 Å), 8.3 Ba–Mg (3.98 Å) and 4.1 In–In (2.84 Å) bonds per nm², for the two new faces together.", "The slab's two sides differ, so its energy and stress are their means, and any pair of numbers is in the order of the terminations.", "The slab is bare and stoichiometric. A learned potential (PET-OMat) chose its cut and starting positions, from which r²SCAN relaxed it, with its middle held. A reconstruction may have been missed, and no other thickness was tried."], "structure": {"cell": {"a": 4.91, "c": 12.354}, "sites": [["Ba", "2g", 0, 0.5, 0.2531], ["Mg", "1a", 0, 0, 0], ["In", "1b", 0.5, 0.5, 0], ["In", "1c", 0.5, 0.5, 0.5], ["In", "1d", 0, 0, 0.5], ["In", "2g", 0, 0.5, 0.6359], ["In", "2g", 0, 0.5, 0.8661]], "relaxed_in": "r²SCAN", "starting_structure": "a calculated one from the Alexandria database", "slab": {"atoms": 10, "thickness_A": 12.4, "surface_cell": {"a": 4.91, "b": 4.91, "gamma": 90.0}}}, "values": {"mean_surface_energy_J_per_m2": 0.77, "work_function_eV": [4.11, 2.08], "mean_tensile_surface_stress_averaged_over_directions_N_per_m": 0.1, "outer_atoms_move_out_from_slab_middle_A": [{"In": -0.01}, {"Ba": -0.38}]}, "ground_state": {"method": "r²SCAN", "program": "dft", "energy_above_hull_meV_per_atom": 2, "magnetic_order": "none"}, "notes_on_the_results": {"notes": ["Another cut of this face gives 0.74 J/m², as the mean of its two sides."]}, "run_times": {"this_property": ["The learned potential PET-OMat, first guess at the structure, which DFT may not use (10 atoms): 11 s on 4 vCPUs (Intel Xeon).", "The learned potential PET-OMat, screening and relaxations of candidate slabs, 3 runs (at most 112 atoms): from 28 s (1 face) to 3.6 min (12 faces) on 16 vCPUs (Intel Xeon), summing to 4.6 min.", "r²SCAN relaxation in a fixed cell, 4 runs (cell with vacuum): from 12 s (10 atoms, 64 k-points, 5 steps) to 95 s (40 atoms, 18 k-points, 6 steps) on 16 vCPUs (AMD EPYC), summing to 3.0 min.", "r²SCAN single point, 7 runs: from 16 s (10 atoms, 726 k-points) to 67 s (40 atoms, 32 k-points, cell with vacuum) on 16 vCPUs, summing to 4.5 min.", "r²SCAN single point (10 atoms, 121 k-points, cell with vacuum): 45 s on 4 vCPUs (Intel Xeon).", "Together these used 3.3 vCPU-hours.", "These runs were for 4 cuts of its faces together."]}}